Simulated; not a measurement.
{"material": "Mg(0001) on AlN(11−20) (wurtzite structure)", "family": "metal films on covalent crystals", "design": {"metal": "Mg(0001)", "substrate": "AlN(11-20)"}, "interface": "Mg(0001) on AlN(11−20) (wurtzite structure)", "metal_structure": "hcp", "model": "A clean film on a clean face, at 0 K. It is strained to a common cell with at least six of its atoms to a layer, and never to a smaller one or a multiple of that, even where the two lattices match, so it usually meets the face at many different sites. The work of adhesion is the work to part them, or twice the metal's surface energy if that is less. The contact angle follows from it by the Young–Dupré equation.", "method": "r²SCAN+rVV10 with PAW at 450 eV, in the DFT code. The learned potential PET-MAD searched for the face's reconstruction and the film's placing, and DFT relaxed the lowest that it found, with the ceramic's lower half held and the film's outer layers rigid. There is no dipole correction. Each material's crystal and surface energy, and an insulator's band edges, were calculated once beforehand, and aren't among this design's timed runs.", "check_against_measurements": {"summary": "This method failed its check. The work of adhesion was compared with published wetting, mostly read at second hand. Nearly all is of liquid drops, whose works were divided by 0.78, the median ratio of the liquids' measured tensions to the calculated surface energies. On 27 pairs, changes were 0.65 J/m² off, where 0.45 was allowed and predicting none gives 0.61, and the values were 0.7 J/m² too high on average, perhaps because the measured faces were oxidised. Changes of metal on one crystal were 0.44 off, against 0.70, and changes of crystal 0.92, against 0.36. The angle was not scored, and the height and the barrier are unchecked. Only six of the listed crystals were compared, and no film of Sb, Bi or a compound.", "properties": {}}, "work_of_adhesion_J_per_m2": 1.17, "work_to_part_J_per_m2": 1.17, "work_to_part_before_sides_relax_J_per_m2": 1.67, "work_to_part_by_PET_MAD_J_per_m2": 0.96, "given_back_as_sides_relax_J_per_m2": {"film": 0.23, "ceramic": 0.28}, "contact_angle_degrees": 41, "metal_surface_energy_J_per_m2": 0.66, "ceramic_surface_energy_mean_of_both_faces_J_per_m2": 2.71, "first_layer_above_highest_ceramic_atom_angstrom": 1.97, "first_layer_to_nearest_ceramic_atom": {"Mg–Al": {"least_angstrom": 2.62, "mean_angstrom": 2.83, "film_atoms": 6, "film_atoms_near_the_least": 5, "near_means_within_angstrom": 0.35}, "Mg–N": {"least_angstrom": 2.17, "mean_angstrom": 2.42, "film_atoms": 6, "film_atoms_near_the_least": 4, "near_means_within_angstrom": 0.35}}, "in_the_top_angstrom_of_a_cell_of_the_bare_face": "2 N and 2 Al", "area_angstrom2": 53.5, "film_principal_strains": [0.0412, -0.0254], "angle_as_laid_between_film_shortest_in_plane_bond_and_face_shortest_repeat_degrees": 0.0, "k_mesh": [5, 3, 1], "electron_barrier_with_HSE06_edges_eV": 2.5, "ceramic_HSE06_gap_on_its_mesh_eV": 5.63, "barrier_range_over_the_middle_atoms_eV": 0.14, "barrier_definition": "The bulk's HSE06 conduction edge, lined up on the electrostatic potential at the slab's middle atoms, less the slab's r²SCAN+rVV10 Fermi level. The range is the span of those atoms' line-ups. That span is between single sites of a thin, relaxed slab, and isn't the mean's error. In 173 test designs the innermost atoms alone moved the mean by at most about 0.25 eV.", "bulk_HSE06_and_r2SCAN_edges_seconds_on_16_CPUs": 20, "structure_relaxed_by_PET_MAD": {"cell_angstrom": [[-5.374, 0.0, 0.0], [0.0, -9.945, 0.0], [0.0, 0.0, 28.469]], "elements": ["Al", "Al", "Al", "Al", "N", "N", "N", "N", "Al", "Al", "N", "N", "Al", "Al", "N", "N", "Al", "Al", "N", "N", "Al", "Al", "N", "N", "Al", "Al", "Al", "Al", "N", "N", "N", "N", "Al", "Al", "Al", "Al", "N", "N", "N", "N", "Al", "Al", "N", "N", "Al", "Al", "N", "N", "Mg", "Mg", "Mg", "Mg", "Mg", "Mg", "Mg", "Mg", "Mg", "Mg", "Mg", "Mg", "Mg", "Mg", "Mg", "Mg", "Mg", "Mg", "Mg", "Mg", "Mg", "Mg", "Mg", "Mg"], "positions_angstrom": [[-0.736, -5.057, 5.665], [-0.736, -0.084, 5.665], [-4.64, -2.571, 5.665], [-4.64, -7.544, 5.665], [-0.895, -1.849, 5.5], [-0.895, -6.821, 5.5], [-4.481, -4.335, 5.5], [-4.481, -9.308, 5.5], [-3.575, -4.956, 6.987], [-3.575, -9.928, 6.987], [-3.582, -1.881, 7.018], [-3.582, -6.853, 7.018], [-1.8, -2.469, 6.987], [-1.8, -7.442, 6.987], [-1.794, -4.367, 7.019], [-1.794, -9.339, 7.019], [-0.896, -4.969, 8.59], [-0.896, -9.942, 8.59], [-0.896, -1.894, 8.59], [-0.896, -6.867, 8.59], [-4.479, -2.483, 8.59], [-4.479, -7.456, 8.59], [-4.479, -4.38, 8.59], [-4.479, -9.353, 8.59], [-3.577, -4.979, 10.119], [-3.589, -9.947, 10.112], [-1.793, -2.489, 10.123], [-1.788, -7.461, 10.127], [-3.585, -1.901, 10.159], [-3.578, -6.87, 10.158], [-1.787, -4.385, 10.154], [-1.802, -9.357, 10.145], [-0.89, -4.973, 11.703], [-0.92, -9.959, 11.698], [-4.479, -2.505, 11.713], [-4.462, -7.449, 11.729], [-0.884, -1.9, 11.69], [-0.874, -6.868, 11.707], [-4.475, -4.393, 11.7], [-4.526, -9.34, 11.656], [-3.488, -5.027, 13.149], [-3.595, -0.041, 13.09], [-3.598, -1.897, 13.276], [-3.528, -6.879, 13.282], [-1.824, -2.477, 13.194], [-1.816, -7.557, 13.156], [-1.771, -4.348, 13.266], [-1.852, -9.399, 13.231], [-4.995, -1.649, 14.975], [-7.558, -0.133, 15.29], [-5.815, -4.964, 14.839], [-8.3, -3.514, 15.506], [-5.169, -8.423, 15.144], [-8.382, -6.596, 15.429], [-5.897, -3.356, 17.656], [-8.633, -1.687, 17.841], [-5.915, -6.676, 17.63], [-8.601, -5.061, 17.994], [-5.916, -0.066, 17.838], [-8.626, -8.391, 17.836], [-5.187, -1.735, 20.407], [-7.874, -0.077, 20.407], [-5.187, -5.05, 20.407], [-7.874, -3.392, 20.407], [-5.187, -8.365, 20.407], [-7.874, -6.708, 20.407], [-6.083, -3.392, 22.97], [-8.77, -1.735, 22.97], [-6.083, -6.707, 22.97], [-8.77, -5.05, 22.97], [-6.083, -0.077, 22.97], [-8.77, -8.365, 22.97]]}, "structure_relaxed_by_DFT": {"cell_angstrom": [[-5.374, 0.0, 0.0], [0.0, -9.945, 0.0], [0.0, 0.0, 28.469]], "elements": ["Al", "Al", "Al", "Al", "N", "N", "N", "N", "Al", "Al", "N", "N", "Al", "Al", "N", "N", "Al", "Al", "N", "N", "Al", "Al", "N", "N", "Al", "Al", "Al", "Al", "N", "N", "N", "N", "Al", "Al", "Al", "Al", "N", "N", "N", "N", "Al", "Al", "N", "N", "Al", "Al", "N", "N", "Mg", "Mg", "Mg", "Mg", "Mg", "Mg", "Mg", "Mg", "Mg", "Mg", "Mg", "Mg", "Mg", "Mg", "Mg", "Mg", "Mg", "Mg", "Mg", "Mg", "Mg", "Mg", "Mg", "Mg"], "positions_angstrom": [[-0.736, -5.057, 5.665], [-0.736, -0.084, 5.665], [-4.64, -2.571, 5.665], [-4.64, -7.544, 5.665], [-0.895, -1.849, 5.5], [-0.895, -6.821, 5.5], [-4.481, -4.335, 5.5], [-4.481, -9.308, 5.5], [-3.575, -4.956, 6.987], [-3.575, -9.928, 6.987], [-3.582, -1.881, 7.018], [-3.582, -6.853, 7.018], [-1.8, -2.469, 6.987], [-1.8, -7.442, 6.987], [-1.794, -4.367, 7.019], [-1.794, -9.339, 7.019], [-0.896, -4.969, 8.59], [-0.896, -9.942, 8.59], [-0.896, -1.894, 8.59], [-0.896, -6.867, 8.59], [-4.479, -2.483, 8.59], [-4.479, -7.456, 8.59], [-4.479, -4.38, 8.59], [-4.479, -9.353, 8.59], [-3.574, -4.971, 10.126], [-3.588, -9.938, 10.124], [-1.793, -2.482, 10.132], [-1.781, -7.454, 10.138], [-3.584, -1.893, 10.14], [-3.571, -6.864, 10.139], [-1.783, -4.38, 10.144], [-1.8, -9.35, 10.135], [-0.882, -4.954, 11.711], [-0.921, -9.943, 11.706], [-4.477, -2.482, 11.71], [-4.444, -7.429, 11.73], [-0.887, -1.885, 11.676], [-0.859, -6.853, 11.691], [-4.466, -4.374, 11.681], [-4.523, -9.322, 11.645], [-3.492, -4.98, 13.165], [-3.618, 0.012, 13.128], [-3.602, -1.868, 13.25], [-3.494, -6.84, 13.246], [-1.816, -2.445, 13.204], [-1.78, -7.53, 13.172], [-1.751, -4.323, 13.263], [-1.849, -9.379, 13.23], [-4.972, -1.672, 14.99], [-7.564, -0.19, 15.317], [-5.826, -4.974, 14.878], [-8.28, -3.523, 15.567], [-5.21, -8.513, 15.256], [-8.461, -6.612, 15.411], [-5.924, -3.369, 17.71], [-8.67, -1.693, 17.889], [-5.938, -6.681, 17.671], [-8.619, -5.079, 18.023], [-5.951, -0.07, 17.892], [-8.64, -8.388, 17.856], [-5.179, -1.724, 20.428], [-7.867, -0.066, 20.428], [-5.179, -5.039, 20.428], [-7.867, -3.381, 20.428], [-5.179, -8.354, 20.428], [-7.867, -6.696, 20.428], [-6.075, -3.381, 22.991], [-8.762, -1.724, 22.991], [-6.075, -6.696, 22.991], [-8.762, -5.039, 22.991], [-6.075, -0.066, 22.991], [-8.762, -8.354, 22.991]]}, "run_times": ["search of a film's placings with PET-MAD (72 atoms): 131 s on 16 vCPUs (AMD EPYC).", "r²SCAN+rVV10 relaxation of a slab, 5 runs (24 to 72 atoms): 29 to 148 s each on 16 vCPUs (AMD EPYC, Intel Xeon).", "r²SCAN+rVV10 levels of a slab (72 atoms): 33 s on 16 vCPUs (Intel Xeon)."]}